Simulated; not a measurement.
{"formula": "BeGeAs2", "space_group": "I-42d", "property": "dielectric response", "method": {"name": "r²SCAN perturbation theory, at 0 K", "program": "dft", "known_error": "In our tests against measurements, in r²SCAN, electronic permittivities of main-group and closed-shell compounds were typically 4% too high (65 crystals), and static ones under 20 were 4% off (85, mostly measured at room temperature)."}, "notes": ["In our tests on crystals that have gaps under 1.5 eV and no Pb or Bi, the electronic permittivity was up to 40% off.", "The indices and the reflectance, at normal incidence, hold well below the gap and above the vibrations, and the polarisability is by Clausius and Mossotti's relation. A single permittivity is a mean over directions, and the single index and the reflectance follow from the mean electronic permittivity. The principal indices are listed lowest first, and the birefringence is their spread.", "Tensors have x along a and y in the plane of a and b, and a Born tensor is that of the atom at its site's listed position, with a row for each direction of the field.", "The listed frequencies are harmonic, at Γ and transverse, with each degenerate set given once. Stability away from Γ wasn't calculated.", "The static permittivity is for a cell that keeps its shape, so it leaves out any part from a piezoelectric strain."], "values": {"static_permittivity": 12.2, "electronic_permittivity": 11.2, "ionic_permittivity": 1.06, "refractive_index": 3.34, "principal_refractive_indices": [3.329, 3.345, 3.345], "birefringence": 0.016, "reflectance_below_the_gap": 0.291, "electronic_polarisability_Å3_per_formula_unit": 14.6, "static_permittivity_tensor": [[12.1, 0, 0], [0, 12.1, 0], [0, 0, 12.4]], "electronic_permittivity_tensor": [[11.2, 0, 0], [0, 11.2, 0], [0, 0, 11.1]], "born_charges_e": [{"site": "Be", "mean": 0.98, "tensor": [[0.95, 0.32, 0], [-0.32, 0.95, 0], [0, 0, 1.03]]}, {"site": "Ge", "mean": 1.75, "tensor": [[1.71, -0.42, 0], [0.42, 1.71, 0], [0, 0, 1.83]]}, {"site": "As", "mean": -1.36, "tensor": [[-1.21, 0, 0], [0, -1.45, -0.29], [0, -0.53, -1.43]]}], "infrared_active_frequencies_cm-1": [106, 149, 149, 264, 274, 276, 480, 516, 537], "permittivity_that_each_adds": [0.0, 0.21, 0.14, 0.0, 0.09, 0.25, 0.06, 0.18, 0.12], "other_optical_frequencies_cm-1": [146, 198, 200, 228, 268, 543], "highest_polar_longitudinal_frequency_cm-1": 546}, "structure": {"cell": {"a": 5.399, "c": 10.85}, "sites": [["Be", "4a", 0, 0, 0], ["Ge", "4b", 0, 0, 0.5], ["As", "8d", 0.2217, 0.25, 0.125]], "relaxed_in": "r²SCAN", "starting_structure": "a calculated one from the Materials Project"}, "ground_state": {"method": "r²SCAN", "program": "dft", "energy_above_hull_meV_per_atom": 0, "magnetic_order": "none"}, "notes_on_the_results": {"notes": ["Of the 1.06 that the ions add to the mean permittivity, 0.25 comes from the vibration at 276 cm⁻¹ (kinetic energy 59% Ge and 40% As), 0.21 from that at 149 cm⁻¹ (68% As and 25% Ge) and 0.18 from that at 516 cm⁻¹ (91% Be). The polar vibrations' mean frequency, weighted by what each adds and taken over inverse squares, is 220 cm⁻¹.", "The lowest optical vibration's kinetic energy is 59% As and 40% Ge, and the highest one's 96% Be.", "The remaining notes are on the crystal's structure and ground state.", "At its size, the gap in r²SCAN is typically 20 to 40% too narrow, by our tests, and can be under half the real one."]}, "run_times": {"this_property": ["r²SCAN DFPT Γ-point phonons, permittivity and Born charges with their ground state (8 atoms, 147 k-points, 1,560-point k-mesh for the field's response in a reduced basis): 14 min on 16 vCPUs (AMD EPYC)."]}}